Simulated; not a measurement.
{"formula": "Cu2AlBSe4", "space_group": "I-4", "property": "self-trapping of a carrier as a small polaron", "of": {"carrier": "hole"}, "method": {"name": "r²SCAN supercell at one k-point, searched from several distortions in PBEsol, with the carrier's self-interaction avoided by taking its energy from an orbital of the distorted, neutral cell and its forces from a run with a twentieth of it", "program": "VASP 6.6.1, with our DFT code for the permittivities", "known_error": "In 34 cases in oxides and halides, of which only three were free holes, it agreed with measurement on whether a carrier traps itself."}, "notes": ["A starting distortion around a single atom was calculated for Cu and Se, and for no other element.", "Only a few of the crystal's bonds and sites were distorted, so a trap elsewhere isn't ruled out.", "The remaining notes are on the crystal's structure and ground state.", "r²SCAN puts Cu's and Ag's filled d levels too high, so such a compound's gap is typically 0.6 to 1.1 eV too narrow, and can close."], "structure": {"cell": {"a": 5.424, "c": 10.442}, "sites": [["Cu", "2a", 0, 0, 0], ["Cu", "2c", 0, 0.5, 0.25], ["Al", "2b", 0, 0, 0.5], ["B", "2d", 0, 0.5, 0.75], ["Se", "8g", 0.222, 0.2754, 0.8645]], "relaxed_in": "r²SCAN", "starting_structure": "a calculated one from the Open Quantum Materials Database"}, "values": {"trapping_energy_eV": 0.0}, "ground_state": {"method": "r²SCAN", "program": "our DFT code", "energy_above_hull_meV_per_atom": 35, "magnetic_order": "none"}, "notes_on_the_results": {"notes": ["The supercell has 48 atoms, and its images lie 10.0 Å apart. In that cell, at one mean-value k-point, away from Γ, VASP relaxed six starting distortions with PBEsol, in which none bound the hole, and then the likeliest of them with r²SCAN. In r²SCAN, at that k-point, the undistorted cell's highest filled orbital is 66% on Cu and 34% on Se, counting only what lies within spheres about the atoms.", "No self-trapped hole was found. From the likeliest starting structure it spread too far to count as localised in both functionals, even when the forces that it exerts on the atoms were artificially increased. So the trapping energy is given as 0. A large polaron, wider than the cell, isn't ruled out."]}, "run_times": {"this_property": ["Our DFT code, r²SCAN single point (8 atoms, 75 k-points): 7 s on 4 vCPUs (AMD EPYC).", "Our DFT code, r²SCAN DFPT Γ-point phonons, permittivity and Born charges with their ground state (8 atoms, 5×5×5 k-mesh, further k-points of its own for the field's response): 35 s on 16 vCPUs (AMD EPYC)."]}}